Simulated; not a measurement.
{"formula": "Sr5In2Al3Sn", "space_group": "P-6m2", "property": "orbital make-up of the electronic states", "method": {"name": "r²SCAN, with Löwdin's projections of the states", "program": "our DFT code", "known_error": "In our tests on 61 crystals, our DFT code and VASP agreed within 0.05 eV on a centre and 1 point on a share nine times in ten, but another choice of orbitals often changes a share by 10 to 60% of itself, and typically moves a centre by 0.1 eV, or by 0.3 for an early metal's d and 0.7 for a metal's p."}, "notes": ["Our DFT code projects the states on free atoms' orbitals, made orthogonal by Löwdin's method, and our own script averages over energy, so counts and shares are approximate.", "A shell's centre is the mean energy of the middle 80% of its filled states, over all its element's atoms, and its marks are the means around their 10% and 90% points. Its count includes its share of the bonds, so a formally empty shell has one too.", "Energies are from the Fermi level, and states are counted down to −17 eV. A shell may have gaps between its marks, so its centre is a mean and needn't be a level. Weight in a distant band can pull a mark far out, and the centre too.", "Densities of states are of both spins, and are converged to about 5%, except beside narrow peaks and in dips. Those at the Fermi level are averaged over about 0.1 eV, so beside a steep edge they take in its tail.", "The rest of the states lies in shells that aren't named, such as most elements' outer s, or in no orbital, as between the atoms. Most metals' empty p shells aren't projected on, so their neighbours' counts and shares take in part of that weight.", "The empty d shell of Sr is projected on for the shares, and not for the counts.", "The d shell of Sr is wide enough to take in part of the neighbours' states, so its weight at the Fermi level can be too high.", "These states are calculated without spin–orbit coupling, which would split In 5p and Sn 5p."], "values": {"filled_shells": {"In 5s": {"electrons_per_atom": 1.4, "centre_eV": -5.24, "lower_mark_eV": -8.0, "upper_mark_eV": -2.1}, "In 5p": {"electrons_per_atom": 2.9, "centre_eV": -1.8, "lower_mark_eV": -4.5, "upper_mark_eV": -0.4}, "Al 3p": {"electrons_per_atom": 2.5, "centre_eV": -2.65, "lower_mark_eV": -6.5, "upper_mark_eV": -0.5}, "Sn 5s": {"electrons_per_atom": 1.7, "centre_eV": -6.62, "lower_mark_eV": -6.9, "upper_mark_eV": -5.4}, "Sn 5p": {"electrons_per_atom": 4.1, "centre_eV": -1.16, "lower_mark_eV": -2.0, "upper_mark_eV": -0.4}}, "states_at_the_fermi_level_per_eV_per_atom": 0.39, "mean_states_per_eV_per_atom_in_ranges_from_the_fermi_level": {"−1.5 to 0 eV": 0.65, "−0.3 to 0 eV": 0.42, "0 to 0.3 eV": 0.3, "0 to 1.5 eV": 0.42}, "shares_at_the_fermi_level_percent": {"Sr 4d": 38, "In 5p": 22, "Al 3p": 20, "Sn 5p": 11, "In 5s": 1, "the rest": 8}, "states_at_the_fermi_level_per_eV_per_atom_of_its_element": {"Sr 4d": 0.32, "In 5s": 0.025, "In 5p": 0.46, "Al 3p": 0.28, "Sn 5s": 0.012, "Sn 5p": 0.47}}, "structure": {"cell": {"a": 5.875, "c": 11.062}, "sites": [["Sr", "1a", 0, 0, 0], ["Sr", "2h", "1/3", "2/3", 0.3284], ["Sr", "2i", "2/3", "1/3", 0.1902], ["In", "2g", 0, 0, 0.3013], ["Al", "3k", 0.8234, 0.1766, 0.5], ["Sn", "1c", "1/3", "2/3", 0]], "relaxed_in": "r²SCAN", "starting_structure": "a calculated one, made by putting other elements into a structure from the Materials Project or the Crystallography Open Database and relaxing it with the learned potential PET-OMat"}, "ground_state": {"method": "r²SCAN", "program": "our DFT code", "energy_above_hull_meV_per_atom": 17, "magnetic_order": "none"}, "notes_on_the_results": {"notes": ["Within 1.5 eV of the Fermi level the density of states, per eV and atom and averaged over about 0.1 eV, is highest (0.83) at −1.00 eV. It stays above half of that from −2.03 to −0.23 eV, which reaches beyond those 1.5 eV. Within 1.5 eV of the Fermi level it is lowest (0.079) at +0.40 eV."]}, "run_times": {"this_property": ["Our DFT code, r²SCAN single point with density of states, 2 runs (11 atoms, 196 k-points, 1,014-point k-mesh for the density of states): 28 to 32 s each on 16 vCPUs (AMD EPYC).", "Of these, the runs added for the analysis of the shells (methods run: r²SCAN) used 7.5 vCPU-minutes.", "Of these, the runs added for the analysis of the Fermi level (methods run: r²SCAN) used 8.5 vCPU-minutes.", "A calculation may also rest on runs that weren't added for it."]}}